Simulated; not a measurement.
{"formula": "Ca3AgZn2", "space_group": "P4/mmm", "property": "electric field gradients and quadrupole couplings", "method": {"name": "r²SCAN", "program": "dft", "known_error": "In our tests on 74 crystals, 83 quadrupole couplings of various elements lay typically 10% from the measured ones, and within 25% four times in five, though small ones can be far off."}, "notes": ["The gradients are for atoms at rest. Vzz is the tensor's principal value of largest size. A coupling is the size of eQVzz/h, for the isotope's tabulated quadrupole moment Q (Stone, IAEA, INDC(NDS)-0833, 2021). A site's number counts its element's sites in the structure's order."], "caution": "Some of these results are doubtful; see the notes after them.", "values": {"sites": {"Ca1": {"Vzz_1e21_V_per_m2": 0.21, "asymmetry": 0.0, "isotope": "43Ca", "quadrupole_coupling_size_MHz": 0.21, "highest_NQR_line_MHz": 0.045}, "Ca2": {"Vzz_1e21_V_per_m2": -0.11, "asymmetry": 0.0, "isotope": "43Ca", "quadrupole_coupling_size_MHz": 0.109, "highest_NQR_line_MHz": 0.023}, "Ag": {"Vzz_1e21_V_per_m2": -2.45, "asymmetry": 0.0}, "Zn": {"Vzz_1e21_V_per_m2": 0.11, "asymmetry": 0.0, "Vzz_axis": "along c", "isotope": "67Zn", "quadrupole_coupling_size_MHz": 0.329, "highest_NQR_line_MHz": 0.099}}}, "structure": {"cell": {"a": 3.662, "c": 11.009}, "sites": [["Ca", "1a", 0, 0, 0], ["Ca", "2g", 0, 0, 0.3296], ["Ag", "1d", 0.5, 0.5, 0.5], ["Zn", "2h", 0.5, 0.5, 0.1637]], "relaxed_in": "r²SCAN", "starting_structure": "a calculated one from the Alexandria database"}, "ground_state": {"method": "r²SCAN", "program": "dft", "energy_above_hull_meV_per_atom": 33, "magnetic_order": "none"}, "notes_on_the_results": {"notes": ["At Ca1, Ca2 and Ag, a coarser mesh of k-points may change the gradient by up to a quarter, or by 0.04 × 10²¹ V/m² where it is small."]}, "run_times": {"this_property": ["r²SCAN single point with electric field gradients (6 atoms, 2,560 k-points): 9 s on 16 vCPUs (AMD EPYC).", "r²SCAN single point with electric field gradients (6 atoms, 1,152 k-points): 23 s on 4 vCPUs (AMD EPYC).", "Together these used 3.9 vCPU-minutes."]}}